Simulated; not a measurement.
{"formula": "Pd7Cu4Au", "space_group": "P-3m1", "property": "Mössbauer parameters", "of": {"nucleus": "197Au"}, "method": {"name": "r²SCAN", "program": "dft", "known_error": "Those of linear gold(I) were 11 to 38% too small, and those of square-planar gold(III) up to 1.9 mm/s off, most of all where the measured one is near zero."}, "notes": ["Spin–orbit coupling is left out, which can move the gradients at and beside Au. In our tests it moved some heavy elements' by next to nothing, and Bi's in Bi₂Se₃ by over half."], "structure": {"cell": {"a": 4.3, "c": 10.628}, "sites": [["Pd", "1a", 0, 0, 0], ["Pd", "2c", 0, 0, 0.2498], ["Pd", "2d", "1/3", "2/3", 0.1433], ["Pd", "2d", "1/3", "2/3", 0.4013], ["Cu", "2d", "1/3", "2/3", 0.666], ["Cu", "2d", "1/3", "2/3", 0.9025], ["Au", "1b", 0, 0, 0.5]], "relaxed_in": "r²SCAN", "starting_structure": "a calculated one from the Alexandria database"}, "values": {"sites": {"Au": {"isomer_shift_mm_per_s": null, "quadrupole_splitting_mm_per_s": -0.09, "Vzz_1e21_V_per_m2": -0.81, "asymmetry": 0, "Vzz_axis": "along c (towards a neighbouring Pd)"}}}, "ground_state": {"method": "r²SCAN", "program": "dft", "energy_above_hull_meV_per_atom": 58, "magnetic_order": "none"}, "notes_on_the_results": {"notes": ["The parameters are for atoms at rest. Velocities are for the γ ray of 77.3 keV. The splitting has the sign of eQVzz, for the ground level's tabulated quadrupole moment Q of +547 mb (Stone, IAEA, INDC(NDS)-0833, 2021).", "At Au the isomer shift comes out as +1.82 mm/s.", "By Löwdin's projections in the DFT code, Au's d orbitals hold 9.71 electrons, and dxy + dx²−y² − (dxz + dyz)/2 − dz² is +0.04, with z along the axis of Vzz. These counts move charge from anions to cations, so they compare only between sites with like neighbours, and to about 0.03 electron. A positive imbalance makes Vzz more positive, but uneven p orbitals, which aren't counted, often outweigh it.", "The isomer shift is against a source in Pt, from the density at the nucleus by a straight line that is fitted to the measured shifts of 12 sites. It misses those by nearly a fifth of their range, so the shift isn't given as a value."]}, "run_times": {"this_property": ["r²SCAN single point with electric field gradients (12 atoms, 1,125 k-points): 94 s on 4 vCPUs (Intel Xeon).", "r²SCAN single point with electric field gradients on a coarser k-mesh as a check (12 atoms, 576 k-points): 20 s on 4 vCPUs (Intel Xeon).", "r²SCAN single point (12 atoms, 576 k-points): 70 s on 4 vCPUs (Intel Xeon).", "Together these used 12 vCPU-minutes."]}}